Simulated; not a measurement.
{"step": "N(CH3)2* + H2O2* → HN(CH3)2* + OOH*", "face": "Mo(110)", "about": "Part of a network of reactions for the thermal atomic layer deposition of Mo on itself. The slab was cut from the crystal at rev-vdW-DF2's lattice (a = 3.149 Å), and is 6.7 Å thick, with its lowest 50% of atoms held. In rev-vdW-DF2's tests of this slab with Cl, CO and an adatom, a finer k-mesh than the energies' moved an energy of adsorption by up to 0.03 eV (1.5%), a wider cell (where the site was the same) by 0.02 eV (0.8%), and more held layers by 0.02 eV (0.9%), where the percentages are of those energies' mean size. ", "method": "Plane-wave PAW DFT in our DFT code. rev-vdW-DF2 made the structures and vibrations, from starts that learned potentials proposed, and r²SCAN+rVV10, optB88-vdW and RPBE are single points on those structures. optB88-vdW is close kin to rev-vdW-DF2, so their agreement shows little, and RPBE has no dispersion, so it binds large fragments too weakly. A star marks what is adsorbed. Each fragment is alone in its cell on a clean face, where a film that grows is crowded and rough. Energies are electronic, with no zero-point energy unless they say so. The slab is Mo64, with its lowest 32 atoms held, in a cell of 1.12 nm² by 25 Å, with a dipole correction. Its k-mesh is 2×2 shifted for structures and 3×3 for energies, which are extrapolated from a Gaussian smearing of 0.2 eV. Each energy had a search for lower electronic states. rev-vdW-DF2's also tested for a magnet, and the other methods have spin only where it found one. Wavenumbers are with the slab held still, so by the reduced mass the stretch of a bond to one of its atoms is too low, by up to about half where that atom is much the lighter. Reactants and products are each at their lowest found, and apart, from runs that aren't among those timed here. Atoms count as bonded within 1.22 times the sum of their covalent radii plus 0.1 Å, and hollows of different stacking aren't told apart.", "search": "The learned potential PET-MAD began 36 scans and 80 guesses with the bonds half made, and refined the lowest. Another learned potential climbed from 32 copies of the lowest tops. DFT tried 1 of the lowest paths, and a lower one may exist. Moves between sites and conformers are taken to be faster than the step. One calculator jumped between all these structures, which is the likely cause of any warning on its trajectory's energy.", "known_errors": ["Against 15 barriers of small molecules on Ru, Rh, Ir and NiAl, derived from measurements (three are those of functionals that match molecular beams, one of them RPBE), the mean absolute error was 0.41 eV (46% of the mean size) in rev-vdW-DF2, 0.50 (55%) in r²SCAN+rVV10, 0.35 (39%) in optB88-vdW and 0.16 (18%) in RPBE. On average rev-vdW-DF2 put the 7 from the gas 0.56 eV (77%) too low, the 5 splittings on the surface 0.29 eV (31%) too low and the 3 recombinations 0.28 eV (22%) too high. In rev-vdW-DF2, 29 differences between them of over 0.2 eV (0.87 on average) were 58% off, and 86% had the right sign. So rev-vdW-DF2 missed our pass mark (0.2 eV and 25%, with differences under 50% off and 85% right in sign). RPBE met it. Trends between faces are barely tested. No measured case had a halogen, a precursor or a large ligand, or was on Mo or a silicide.", "A random 162 steps were searched again on PET-MAD alone, about three times as hard and from another seed. In rev-vdW-DF2 its top was over 0.1 eV lower (about 14% of a typical barrier) in 24, and that much higher in 11. Only 10 of the lower ones were converged saddles that lead to the products, and those were at most 0.5 eV lower.", "As a test of the program alone, VASP made r²SCAN+rVV10 single points on the same structures for 1099 steps of smaller fragments without spin. Its barriers differed from our DFT code's by a mean 0.004 eV (0.6% of their mean size), and by at most 0.03."], "outcome": "On the lowest proposed path DFT couldn't converge this step's saddle, so the barrier is only an estimate, which may be too high or too low. The top is no stationary point: DFT relaxed it with its reacting coordinates held where PET-MAD's path was highest, and with springs on any other bond within the adsorbate that was about to part. ", "in_rev-vdW-DF2": {"apart": {"N(CH3)2*": "N to 2 Mo", "HN(CH3)2*": "N to 1 Mo"}, "along_the_path": {"top": {"eV_against_the_top_on_the_structures_mesh": 0.0, "parting_O10–H11_Å": 1.02, "forming_N5–H11_Å": 1.88, "bonded": "N to 2 Mo; O to 1 Mo"}}, "at_the_top": {"bonds_to_the_slab_Å": {"N5–Mo(s)": [2.22, 2.31], "O12–Mo(s)": [2.21]}, "own_bonds_Å": {"C1–N5": 1.48, "N5–C6": 1.48, "O10–O12": 1.51}, "bader_charge_e": -0.71, "bader_charges_e": {"C1": 0.28, "N5": -1.11, "C6": 0.28, "O10": -0.57, "O12": -0.68}, "work_function_eV": {"clean": 4.84, "with_it": 4.24}, "d_band_centre_of_the_bonded_atoms_when_clean_eV": -0.21, "largest_move_of_a_slab_atom_Å": 0.12, "wavenumbers_cm-1": "30i 65 78 95 132 161 214 223 238 240 260 289 345 396 460 477 767 870 982 1053 1074 1102 1134 1160 1344 1362 1370 1395 1411 1428 1439 2780 2834 2847 2900 2904 2937 2950 3502", "structure_Å": "C1 0.00 0.00 2.83; H2 0.78 0.09 3.62; H3 0.21 -0.94 2.28; H4 -0.99 -0.09 3.32; N5 0.04 1.16 1.91; C6 -0.39 2.33 2.72; H7 -0.19 3.30 2.20; H8 -1.48 2.31 2.92; H9 0.14 2.36 3.69; O10 2.52 2.11 2.95; H11 1.75 1.82 2.35; O12 2.98 3.39 2.30; H13 2.39 4.08 2.71; Mo(s) -1.40 1.04 0.10; Mo(s) 1.26 0.99 0.07; Mo(s) 3.10 3.54 0.10"}}, "notes": ["H2O2* has no energy, as it relaxed to 2 OH*.", "OOH* has no energy, as it relaxed to OH* + O*."], "run_times": ["a search for a fragment's poses with the learned potential PET-MAD (73 atoms): 129 s on 16 vCPUs (AMD EPYC).", "a search for a step's saddles with the learned potential PET-MAD (77 atoms): 1,939 s on 16 vCPUs (AMD EPYC).", "rev-vdW-DF2 search for a saddle and its ends in our DFT code, with the learned potential PET-MAD choosing the steps (77 atoms): 1,576 s on 16 vCPUs (AMD EPYC).", "rev-vdW-DF2 relaxation of a slab in our DFT code (64 atoms): 29 s on 16 vCPUs (AMD EPYC).", "rev-vdW-DF2 single point on a slab in our DFT code, with a search for lower electronic states, 3 runs (64 to 77 atoms): 20 to 397 s each on 16 vCPUs (AMD EPYC).", "r²SCAN+rVV10 single point on a slab in our DFT code, with a search for lower electronic states, 2 runs (64 to 77 atoms): 166 to 287 s each on 16 vCPUs (AMD EPYC).", "optB88-vdW single point on a slab in our DFT code, with a search for lower electronic states, 2 runs (64 to 77 atoms): 41 to 84 s each on 16 vCPUs (AMD EPYC).", "RPBE single point on a slab in our DFT code, with a search for lower electronic states, 2 runs (64 to 77 atoms): 45 to 77 s each on 16 vCPUs (AMD EPYC).", "searches for saddles and their ends with a learned potential, and not DFT (77 atoms): 45 s on one shared H100.", "rev-vdW-DF2 force constants of an adsorbate by finite differences in our DFT code, 3 runs (77 atoms): 448 to 687 s each on 16 vCPUs (AMD EPYC)."]}